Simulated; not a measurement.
{"formula": "Ti2Ru3Sn", "space_group": "P4/mmm", "property": "optical response and colour of a metal", "method": {"name": "r²SCAN", "program": "dft", "known_error": "In our tests on 21 metals, its reflectance near 633 nm missed the measured one by 4 percentage points in the median, but by 19 to 28 in copper, TiN and AuAl₂, and in an earlier test by 38 in VN."}, "notes": ["The spectrum is that of independent particles, without local fields or spin–orbit coupling. The free electrons' damping isn't calculated, but taken as 0.1 eV. The transitions between bands are smeared by 0.1 eV, and their lifetimes, which would smooth peaks and dips, are left out.", "A reflectance is a flat surface's at normal incidence, and the colour is that of its mirror reflection in daylight. They and ε are means over polarisations. The film is free-standing and has that mean ε, and the sunlight is AM1.5G. The sphere is far smaller than the wavelength, and a value for a range is a mean over photon energy.", "The lowest plasmon is taken as the first energy at which ε₁ rises through zero with an ε₂ under 2, or under 5 if that zero is sharp. The strongest peak of energy loss can lie far higher. Over 8 eV ε₁ often grazes zero, so the plasmon can be many eV wide, and another zero could have counted. Its energy hasn't been tested against measurement."], "values": {"unscreened_plasma_energy_of_free_electrons_eV": 2.48, "least_unscreened_plasma_energy_over_polarisations_eV": 0.9, "polarisation_of_plasmon_and_onset": "across c", "lowest_plasmon_eV": 14.76, "interband_onset_eV": null, "reflectance_percent": {"450 nm": 60, "550 nm": 54, "633 nm": 55, "650 nm": 55}, "permittivity_at_633_nm": {"ε1": 18, "ε2": 29}, "interband_ε2": {"0.5 eV": 13, "0.75 eV": 13, "1 eV": 19, "1.25 eV": 22, "1.5 eV": 27, "2 eV": 28, "3 eV": 30, "5 eV": 14}, "colour_CIELAB": {"L*": 79, "a*": 2, "b*": -4, "C*": 4}, "sunlight_absorbed_by_an_opaque_piece_percent": 45, "daylight_through_a_10_nm_film_percent": 14, "width_of_hyperbolic_range_eV": 0.0, "absorption_of_a_small_sphere_in_water_um2_per_um3": {"400 to 700 nm": 6.5, "700 to 1350 nm": 2.2}, "mean_interband_ε2_from_800_to_2500_nm": 19}, "structure": {"cell": {"a": 3.117, "c": 9.293}, "sites": [["Ti", "2g", 0, 0, 0.1639], ["Ru", "1c", 0.5, 0.5, 0], ["Ru", "2h", 0.5, 0.5, 0.3227], ["Sn", "1b", 0, 0, 0.5]], "relaxed_in": "r²SCAN", "starting_structure": "a calculated one from the Alexandria database"}, "ground_state": {"method": "r²SCAN", "program": "dft", "energy_above_hull_meV_per_atom": 91, "magnetic_order": "none"}, "notes_on_the_results": {"notes": ["The free electrons' plasma energy is 2.48 eV (3.0 across c and 0.9 along c). The plasmon is given for light polarised across c, where the crystal conducts best. That polarisation's ε₁ first rises through zero at 0.46 eV, but with an ε₂ of 29 that is too damped to count as a plasmon. The lowest zero that is sharp, or has little loss, is the plasmon at 14.76 eV.", "Up to 8 eV, the mean ε₂ of the transitions between bands has local peaks of 32 at 1.8 eV and 37 at 2.8 eV. For light polarised across c, the ε₂ of the transitions between bands is already over 1 at 0.3 eV, the lowest energy that is looked at, so no onset is given. A clear window, in which it stays under 1 just above the plasmon, is looked for only where the plasmon lies under 5 eV.", "The absorption of a small sphere of it in water has no strong, clear peak between 0.5 and 5 eV, but rises to 36 μm² per μm³ by 5 eV. The sphere's plasmon needs ε₁ near −3.5 and a small ε₂.", "From 3.18 eV to 3.37 eV, ε₁ is negative for one polarisation and positive for another, and that is the widest of several such stretches. But to count as hyperbolic it has to be larger in size than ε₂ in both, and no such range is 0.05 eV wide. Within that stretch it comes nearest at 3.24 eV, where ε is −2.0 + 30i across c and 2.1 + 30i along c."]}, "run_times": {"this_property": ["r²SCAN single point with independent-particle optics (6 atoms, 726 k-points, 363-point k-mesh for the optics, 98 bands, k·p interpolation between the k-points): 77 s on 4 vCPUs (Intel Xeon)."]}}